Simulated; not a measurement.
{"formula": "BaSc2Se4", "space_group": "Pnma", "property": "band gap", "method": {"name": "HSE06, without phonons or spin–orbit coupling, but for the values that name the coupling", "program": "dft", "known_error": "In our tests on 150 semiconductors to which it gave 1 to 4 eV, HSE06 missed the measured gap by 0.3 eV on average, and was up to about 1 eV too narrow in ionic ones."}, "notes": ["In our tests on 16 gaps under 4 eV, HSE06 with the coupling was 0.2 eV narrower than measured on average, and it can be 1 eV narrower in an ionic crystal."], "values": {"band_gap_eV": 1.75, "gap_type": "direct", "valence_top_at": "Γ", "conduction_bottom_at": "Γ", "least_direct_gap_eV": 1.75, "band_gap_with_spin_orbit_eV": 1.65}, "structure": {"cell": {"a": 12.41, "b": 3.99, "c": 14.486}, "sites": [["Ba", "4c", 0.239, 0.25, 0.1679], ["Sc", "4c", 0.0604, 0.25, 0.3923], ["Sc", "4c", 0.0781, 0.25, 0.9015], ["Se", "4c", 0.0834, 0.25, 0.5748], ["Se", "4c", 0.2955, 0.25, 0.85], ["Se", "4c", 0.3797, 0.25, 0.5236], ["Se", "4c", 0.474, 0.25, 0.2837]], "relaxed_in": "r²SCAN+rVV10", "starting_structure": "a calculated one from the Alexandria database"}, "ground_state": {"method": "r²SCAN+rVV10", "program": "dft", "energy_above_hull_meV_per_atom": 0, "band_gap_eV": 1.26, "magnetic_order": "none"}, "notes_on_the_results": {"notes": ["The gap with spin–orbit coupling is HSE06's, less the 0.10 eV that the coupling takes from the gap in r²SCAN on this structure."]}, "run_times": {"this_property": ["HSE06 single point with band energies (28 atoms, 12 k-points, bands at 3 k-points): 40 s on 32 vCPUs (AMD EPYC).", "r²SCAN single point (28 atoms, 12 k-points): 16 s on 4 vCPUs (AMD EPYC).", "r²SCAN single point (28 atoms, 56 k-points): 22 s on 16 vCPUs (Intel Xeon).", "r²SCAN single point with band energies (28 atoms, 12 k-points, bands at 45 k-points): 28 s on 16 vCPUs (AMD EPYC).", "r²SCAN single point with band energies (28 atoms, 12 k-points, bands at 4 k-points): 26 s on 4 vCPUs (AMD EPYC).", "r²SCAN+SOC single point with band energies (28 atoms, 12 k-points, with a search for the band edges over many further k-points): 84 s on 16 vCPUs (AMD EPYC).", "Together these used 60 vCPU-minutes.", "Of these, the runs added for a study of the band edges with spin–orbit coupling (methods run: r²SCAN, r²SCAN+SOC) used 39 vCPU-minutes.", "A calculation may also rest on runs that weren't added for it."]}}